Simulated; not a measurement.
{"formula": "Ti2AlN", "space_group": "P6_3/mmc", "property": "relaxed structure and ground state", "method": {"name": "PBEsol", "program": "dft", "in_general": "The crystal is relaxed with density functional theory in a plane-wave PAW code, using PBEsol, a GGA functional, with spin. DFT starts from a learned potential's guess (PET-MAD or PET-OMat) where that lies near the starting structure, and from the starting structure too where the guess goes far. A few collinear magnetic orders are tried wherever a moment survives, and the relaxation keeps the starting symmetry unless such an order lowers it. All this is at 0 K, for perfectly ordered crystals, without zero-point energy, spin–orbit coupling, a Hubbard U or long-range dispersion forces."}, "structure": {"cell": {"a": 2.963, "c": 13.533}, "sites": [["Ti", "4f", "1/3", "2/3", 0.5851], ["Al", "2c", "1/3", "2/3", 0.25], ["N", "2a", 0, 0, 0]], "relaxed_in": "PBEsol", "starting_structure": "a calculated one from the Materials Project", "before_relaxation": {"space_group": "P6_3/mmc", "cell": {"a": 2.98, "c": 13.624}, "sites": [["Ti", "4f", "1/3", "2/3", 0.5858], ["Al", "2c", "1/3", "2/3", 0.25], ["N", "2a", 0, 0, 0]]}}, "values": {"volume_Å3_per_atom": 12.86, "density_g_per_cm3": 4.41, "formation_energy_eV_per_atom": -1.283, "band_gap_eV": 0.0, "magnetic_order": "none"}, "notes_on_the_results": {"notes": ["Relaxed Ti₂AlN: space group P6_3/mmc, 8 atoms in the primitive cell, 12.86 Å³ per atom, 4.41 g/cm³", "Neighbours: Ti has 3 N at 2.06 Å, 3 Al at 2.81 Å and 9 Ti (3 at 2.87 and 6 at 2.96 Å). Al has 6 Ti at 2.81 Å and 6 Al at 2.96 Å [anticuboctahedron]. N has 6 Ti at 2.06 Å [NTi₆ octahedron].", "Formation energy: −1.283 eV per atom, from ω-Ti (space group P6/mmm; PBEsol puts this form 14 meV per atom lower than hcp Ti), fcc Al (space group Fm-3m) and N₂ molecules.", "Magnetism: no moments. No lower state came from starting with parallel spins.", "Band gap (PBEsol): none, so it is a metal. The density of states at the Fermi level, averaged over about 0.1 eV, is 0.47 per eV per atom."]}, "run_times": {"this_calculation": ["PBEsol single point, 5 runs (8 atoms): from 8 s (432 k-points, light settings) to 14 s (1,156 k-points) on 4 vCPUs (Intel Xeon), summing to 52 s.", "PBEsol relaxation (8 atoms, 441 k-points, 6 steps): 18 s on 4 vCPUs (Intel Xeon).", "PBEsol single point with band energies (8 atoms, 507 k-points, bands at 174 k-points): 15 s on 4 vCPUs (Intel Xeon).", "Together these used 5.7 vCPU-minutes."]}}